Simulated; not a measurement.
{"formula": "NiFeTeO6", "space_group": "P4_2nm", "property": "altermagnetism and spin splitting", "method": {"name": "r²SCAN+U (U = 2.4 eV on Ni and 2.5 eV on Fe)", "program": "dft", "known_error": "Its classing of a given order agreed with a second analysis for all 137 antiferromagnets in our tests, so it is as sure as the calculated order and structure."}, "notes": ["These values belong to the calculated collinear order, which may well not be the real one, and another order would have others.", "In the calculated order, spins are parallel out to 2.97 Å, and opposed in half of the Fe–Ni pairs at 3.59 Å and in all of the Fe–Fe pairs at 4.61 Å. The real crystal's pattern can be another.", "The values leave out spin–orbit coupling.", "The remaining notes are on the crystal's structure and ground state.", "In our tests on oxides, the gap in r²SCAN with a U missed measured ones by 0.5 eV on average, and was about as often too wide as too narrow.", "r²SCAN+U can choose the wrong magnetic order, or give one to a crystal that really has none."], "caution": "The crystal's structure or ground state is in some doubt; see the notes after the results.", "structure": {"cell": {"a": 4.607, "c": 8.942}, "sites": [["Ni", "2a", 0, 0, 0], ["Fe", "2a", 0, 0, 0.3323], ["Te", "2a", 0, 0, 0.665], ["O", "4c", 0.1914, 0.1914, 0.5043], ["O", "4c", 0.1893, 0.1893, 0.8325], ["O", "4c", 0.1991, 0.1991, 0.1667]], "relaxed_in": "r²SCAN+U (U = 2.4 eV on Ni and 2.5 eV on Fe)", "starting_structure": "a calculated one from the Alexandria database"}, "values": {"is_altermagnet": false, "largest_spin_moment_within_a_sphere_μB": 3.9, "best_other_order_less_best_altermagnet_meV_per_magnetic_atom": -13}, "ground_state": {"method": "r²SCAN+U", "program": "dft", "energy_above_hull_meV_per_atom": 49, "magnetic_order": "antiferromagnetic", "kind_of_order_is_decided_in_this_method": false}, "notes_on_the_results": {"notes": ["It isn't an altermagnet, since a translation takes one spin's atoms to the other's, which makes the two spins' bands the same at every k-point. Of the orders that were searched, the best altermagnet lies 13 meV per Ni or Fe atom higher.", "The remaining notes are on the crystal's structure and ground state.", "The ground state's band edges weren't searched for again with spin–orbit coupling, so its gap with that may be too wide."]}}